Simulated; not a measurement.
{"formula": "AgHg2InS4", "space_group": "I-42m", "property": "second-order optical susceptibility", "method": {"name": "r²SCAN perturbation theory to third order, for the electrons at low frequency with the ions held, on the structure from r²SCAN+rVV10", "program": "The DFT code, with our own scripts for the figures over directions", "known_error": "The error of these figures isn't known, since our tests against measurement counted no such run."}, "notes": ["The response has local fields but no excitons, and keeps r²SCAN's own gap, which is about 0.3 eV on its k-mesh, though a mesh can miss the band edges.", "A direction in square brackets is a lattice vector's.", "The values leave out spin–orbit coupling.", "The remaining notes are on the crystal's structure and ground state.", "The ground state's two gaps alone don't show whether spin–orbit coupling has inverted the bands.", "r²SCAN+rVV10 puts Cu's and Ag's filled d levels too high, so such a compound's gap is typically 0.6 to 1.1 eV too narrow, and can close."], "values": {"powder_d_pm_per_V": null, "largest_d_with_pump_and_harmonic_polarised_alike_pm_per_V": null}, "structure": {"cell": {"a": 5.883, "c": 11.514}, "sites": [["Ag", "2a", 0, 0, 0], ["Hg", "4d", 0, 0.5, 0.25], ["In", "2b", 0, 0, 0.5], ["S", "8i", 0.2457, 0.2457, 0.3789]], "relaxed_in": "r²SCAN+rVV10", "starting_structure": "a calculated one from the Alexandria database"}, "ground_state": {"method": "r²SCAN+rVV10", "program": "dft", "energy_above_hull_meV_per_atom": 23, "magnetic_order": "none"}, "notes_on_the_results": {"notes": ["This run failed a check, so its figures are only in these notes, as calculated, and aren't given as values. In r²SCAN+rVV10 the gap is only 0.22 eV, which is too small for us to rely on a response of third order. In r²SCAN+rVV10 the least direct gap is only 0.22 eV, which is too small for us to rely on a response of third order.", "d = χ⁽²⁾/2 in pm/V, with x, y and z along a, b and c: d₁₄ = −52.6, and symmetry gives the rest.", "Kurtz and Perry's root mean square over orientations, as for a powder, is 44.5 pm/V. With the pump and its harmonic polarised alike, d reaches 60.8 pm/V, along [221].", "The electrons' refractive index at low frequency is 2.972 for light polarised across c and 3.040 along it. Miller's ratio, the powder's d over the cube of the mean susceptibility of 7.97, is 0.088 pm/V. The run bounds its own numerical error at 0.94 pm/V in an entry of d."]}, "run_times": {"this_property": ["r²SCAN DFPT Raman tensors and χ⁽²⁾ with their ground state (8 atoms, 4×4×4 k-mesh, 1,200-point non-uniform k-mesh for the field's response in a reduced basis): 54 min on 16 vCPUs (AMD EPYC)."]}}